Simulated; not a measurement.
{"formula": "Ti2MoMn", "space_group": "P4/mmm", "property": "magnetic moments under pressure", "method": {"name": "r²SCAN, from cells of slightly less and more volume with the shape and atoms relaxed, at 0 K", "program": "dft", "known_error": "In our tests of r²SCAN on three strongly magnetic metals, the net moment's fall with pressure was within 12% of the measured one in two of them, but three times too small in YFe₂, and in 29 crystals whose d ln m/d ln V was 1 or more, another meta-GGA found no magnetic order in half, and typically differed by a factor of two in the rest."}, "notes": ["The remaining notes are on the crystal's structure and ground state.", "r²SCAN can give a metal moments that are too large, or that the real one lacks, and can choose the wrong order."], "structure": {"cell": {"a": 3.185, "c": 6.178}, "sites": [["Ti", "2g", 0, 0, 0.2414], ["Mo", "1c", 0.5, 0.5, 0], ["Mn", "1d", 0.5, 0.5, 0.5]], "relaxed_in": "r²SCAN", "starting_structure": "a calculated one from the Alexandria database"}, "values": {"log_moment_slope_with_log_volume": 1.21, "hydrostatic_bulk_modulus_GPa": 115}, "ground_state": {"method": "r²SCAN", "program": "dft", "energy_above_hull_meV_per_atom": 28, "magnetic_order": "antiferromagnetic"}, "notes_on_the_results": {"notes": ["With 2% less and more volume (steps of 0.02 in ln V), and the shape and atoms relaxed, in the same magnetic order, the pressure changes by +2.40 and −2.21 GPa, which is a bulk modulus of 115 GPa. Each 1% of volume changes a by 0.37% and c by 0.27%.", "The integral of the spin density's size, which is 1.24 μB per atom, changes by −2.49% when squeezed and by +2.34% when stretched, so d ln m/d ln V is 1.21.", "The remaining notes are on the crystal's structure and ground state.", "Another structure of this formula, one built by analogy with a form of Ti₂MoNi, in space group Fm-3m, lies 23 meV per atom below the crystal."]}, "run_times": {"this_property": ["r²SCAN relaxation in a fixed cell, 7 runs (8 atoms, 676 k-points, spin-polarised): from 7 s (1 step) to 47 s (3 steps) on 16 vCPUs, summing to 2.9 min."]}}